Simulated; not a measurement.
{"formula": "GeSb4S7", "space_group": "P-3m1", "property": "Seebeck coefficient against doping and temperature", "of": {"carriers": "electrons"}, "method": {"name": "Boltzmann equation at a constant relaxation time, on HSE06's bands with spin–orbit coupling, as our own script fitted them to its levels and r²SCAN's", "program": "The DFT code and BoltzTraP2 26.3.1", "known_error": "In our tests on 16 doped crystals with gaps under 1 eV in r²SCAN, it missed 66 measured coefficients by 20 μV/K in the median, and nine in ten by under 70."}, "notes": ["BoltzTraP2 interpolated the bands from 61 k-points that symmetry leaves distinct, and misses further points near the edges by about 14 meV.", "Each mass is that of one parabolic band with as many electrons and the same conductivity or Seebeck coefficient. Those are of the electrons alone, and count the undoped crystal's own among them.", "While one sign of carrier conducts, the coefficient depends on how the relaxation time changes with energy, and not on its length. The second set of values has scattering in proportion to the density of states, which in doped crystals missed measurements by more, nearly always falling short, and sometimes had the wrong sign.", "Doping only moves the Fermi level in the static crystal's bands, which is crude at 10²¹ per cm³. Phonon drag and polarons are left out, and whether the crystal can be so doped or so heated isn't calculated.", "The remaining notes are on the crystal's structure and ground state.", "Without spin–orbit coupling, a narrow gap in r²SCAN+rVV10 of a compound of Sb, Te, Hg or Tl can be too wide as well as too narrow."], "caution": "Some of these results are doubtful; see the notes after them.", "structure": {"cell": {"a": 3.877, "c": 21.718}, "sites": [["Ge", "1a", 0, 0, 0], ["Sb", "2d", "1/3", "2/3", 0.1544], ["Sb", "2d", "1/3", "2/3", 0.4164], ["S", "1b", 0, 0, 0.5], ["S", "2c", 0, 0, 0.22], ["S", "2d", "1/3", "2/3", 0.6496], ["S", "2d", "1/3", "2/3", 0.9299]], "relaxed_in": "r²SCAN+rVV10", "starting_structure": "a calculated one from the Open Quantum Materials Database"}, "values": {"seebeck_coefficient_microvolt_per_K": null}, "ground_state": {"method": "r²SCAN+rVV10", "program": "dft", "energy_above_hull_meV_per_atom": 87, "magnetic_order": "none"}, "notes_on_the_results": {"notes": ["The interpolation misses further points near the edges by about 14 meV, which is more than our check allows. So the figures are only a guide, and aren't counted as this crystal's values.", "The bands are r²SCAN's, corrected by a fit to HSE06's own levels at 35 k-points. Near the edges the fit misses a point that is left out of it by about 3 meV, on average.", "The bands have a gap of 0.70 eV, against a gap of 0.50 eV in r²SCAN with spin–orbit coupling.", "Within 0.3 eV of their bottom, the conduction bands have minima at A (one valley) and at Γ (one valley, 0.08 eV higher). Valleys with a barrier of under 15 meV between them count as one.", "In so long a cell, one of the valleys that are listed at Γ and A may be only another's fold along c.", "The undoped crystal's own electrons and holes change the coefficient by 10 μV/K or more up to 10¹⁸ per cm³ at 900 K, and the second set's often at heavier doping and lower temperature too. Those values hang on the gap, and on giving electrons and holes the same relaxation time.", "The undoped values hang on the gap, and the coefficient above all on the assumption that electrons and holes have the same relaxation time. At 600 K they hold only for a perfect crystal, since a real one's defects can outnumber so few carriers. At 300 K the gap is too wide for the sums to give them.", "A null Seebeck coefficient at one doping is where the Fermi level would lie over 0.5 eV beyond the gap, which wasn't calculated.", "The values without an axis are for grains of all orientations side by side. It can conduct under 5% as well along c as it does at best, so the coefficient there is of little use, and a few carriers of the other sign can set it.", "The highest power factor is sought among the dopings of 10¹⁷ to 10²¹ per cm³ that give the coefficient the carriers' own sign, and leave the Fermi level within 0.5 eV of the gap. At 600 and 900 K it is still rising at one of those limits. At 600 and 900 K its coefficient is under 100 μV/K in size, so the carriers' own conduction of heat would leave a poor thermoelectric.", "The remaining notes are on the crystal's structure and ground state.", "Another structure of this formula, one built by analogy with a form of SnSb₄S₇, in space group P2_1/m, whose strongest bonds, judged by their lengths, form chains, lies 62 meV per atom below the crystal."]}, "run_times": {"this_property": ["r²SCAN single point, 2 runs (12 atoms): 6 s (36 k-points) and 13 s (200 k-points) on 4 vCPUs (AMD EPYC).", "r²SCAN single point with band energies (12 atoms, 144 k-points, bands at 60 k-points): 14 s on 16 vCPUs (AMD EPYC).", "r²SCAN single point with band energies (12 atoms, 144 k-points, bands at 3 k-points): 9 s on 4 vCPUs (AMD EPYC).", "r²SCAN+SOC single point with band energies, 4 runs (12 atoms, 144 k-points): from 9 s (bands at 10 k-points) to 38 s (bands at 55 k-points) on 16 vCPUs (AMD EPYC), summing to 74 s.", "Gaussian-process model of a hybrid's correction to the bands, 3 runs: 1 to 2 s each on 4 vCPUs (AMD EPYC), summing to 4 s.", "HSE06+SOC single point with band energies, 2 runs (12 atoms, 25 k-points, light settings): 2.5 min (bands at 12 k-points) and 4.1 min (bands at 18 k-points) on 16 vCPUs (AMD EPYC).", "BoltzTraP2, band interpolation and Boltzmann transport (12 atoms, 10 bands, 61 irreducible k-points): 5 s on 4 vCPUs (AMD EPYC).", "BoltzTraP2, band interpolation and search for valleys (12 atoms, 10 bands, 61 irreducible k-points): 3 s on 4 vCPUs (AMD EPYC).", "Together these used 2.2 vCPU-hours."]}}